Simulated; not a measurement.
{"formula": "EuNiIn2", "space_group": "Cmcm", "property": "relaxed structure and formation energy", "method": {"name": "r²SCAN", "program": "dft", "known_error": "On alloys and other crystals with few anions or none in our tests, it missed measured formation enthalpies by 0.05 eV per atom and volumes by 1.5% on average. Its competing phases and elements may have used one too. Put on one zero, their energies agreed within 0.13 meV per atom in nine of ten, but about one magnetic run in fifty ended in another state."}, "notes": ["A learned potential took the relaxation's first steps, and DFT finished it. No distortion of lower symmetry was looked for, except any that an order of spins or orbitals brings, so the crystal may be unstable against one.", "The hull is built from a list of measured and predicted phases of these elements, in the same method. Most of those were relaxed by a learned potential and then loosely by DFT, which in a few left the potential's cell as it was.", "In our tests the cohesive energies of 22 transition metals missed by 0.4 eV per atom on average, and a compound carries its elements' errors in proportion.", "The states at the Fermi level are averaged over about 0.1 eV.", "r²SCAN puts Eu's filled 4f levels too high, which narrows the gap of a compound of divalent Eu or closes it, and its volume can be 5% too small.", "r²SCAN can choose the wrong magnetic order in a metal."], "caution": "Some of these results are doubtful; see the notes after them.", "values": {"formation_energy_eV_per_atom": -0.455, "energy_above_hull_meV_per_atom": 30, "cohesive_energy_eV_per_atom": 3.36, "band_gap_eV": 0.0, "states_at_fermi_level_per_eV_per_atom": 0.72, "unenhanced_sommerfeld_coefficient_mJ_per_K2_per_mol_of_atoms": 1.69, "density_g_per_cm3": 8.26, "volume_Å3_per_atom": 22.13, "magnetic_order": "ferromagnetic", "kind_of_order_is_decided_in_this_method": true, "net_moment_μB_per_formula_unit": 7.12, "dimensions_of_bonding": 3, "is_polar": false, "nearest_neighbours_Å": {"Ni–In": 2.67, "Eu–Ni": 2.94}, "neighbours": {"Eu": "3 Ni (1 at 2.94 and 2 at 3.23 Å) and 10 In (4 at 3.34, 2 at 3.42 and 4 at 3.48 Å)", "Ni": "6 In (2 at 2.67 and 4 at 2.74 Å) and 3 Eu (1 at 2.94 and 2 at 3.23 Å)", "In": "3 Ni (1 at 2.67 and 2 at 2.74 Å), 4 In (1 at 3.00, 2 at 3.09 and 1 at 3.38 Å) and 5 Eu (2 at 3.34, 1 at 3.42 and 2 at 3.48 Å)"}, "shortest_distances_of_other_pairs_Å": {"Eu–Eu": 4.0}, "lowest_mixture_of_other_formulas": [{"formula": "EuIn2", "space_group": "P6_3/mmc", "share_of_atoms": 0.75, "formation_energy_eV_per_atom": -0.647, "structure_is_from": "the Materials Project"}, {"formula": "Ni", "share_of_atoms": 0.25}], "energy_above_that_mixture_meV_per_atom": 30}, "measured": ["Measured at an unlisted temperature: a = 4.390 Å, b = 10.644 Å and c = 7.673 Å (Kalychak et al., Zeitschrift für Kristallographie - New Crystal Structures 212, 292, 1997; COD 8104089). The relaxed volume is 1.2% smaller. In the measured cell, the relaxed fractional coordinates put every atom within 0.02 Å of its measured place.", "Measured: volume 22.41 Å³/atom (diffraction)."], "structure": {"cell": {"a": 4.37, "b": 10.64, "c": 7.615}, "sites": [["Eu", "4c", 0, 0.0573, 0.25], ["Ni", "4c", 0, 0.7808, 0.25], ["In", "8f", 0, 0.3457, 0.0529]], "relaxed_in": "r²SCAN", "before_relaxation": {"source": "a measured one from the Crystallography Open Database", "space_group": "Cmcm", "cell": {"a": 4.39, "b": 10.644, "c": 7.673}, "sites": [["Eu", "4c", 0, 0.0571, 0.25], ["Ni", "4c", 0, 0.7796, 0.25], ["In", "8f", 0, 0.3454, 0.0537]]}}, "notes_on_the_results": {"notes": ["The formation energy is relative to distorted bcc Eu (antiferromagnetic in r²SCAN), ferromagnetic fcc Ni and tetragonal In.", "Learned potentials relaxed some other structures of this formula and put them higher, and DFT didn't calculate them, so one may still be lower.", "The relaxed crystal is itself among the listed phases, one from the Materials Project, and the Materials Project or the COD lists a sample in its space group."]}, "run_times": {"relaxation_and_ground_state": ["r²SCAN single point, 6 runs (8 atoms, spin-polarised): from 19 s (72 k-points) to 40 s (240 k-points, light settings) on 4 vCPUs (AMD EPYC), summing to 3.0 min.", "r²SCAN single point, 12 runs (spin-polarised): from 12 s (16 atoms, 150 k-points, light settings) to 3.1 min (16 atoms, 384 k-points) on 16 vCPUs, summing to 8.0 min.", "r²SCAN relaxation, 3 runs (8 atoms, spin-polarised): from 17 s (240 k-points, 5 steps) to 39 s (768 k-points, 4 steps) on 16 vCPUs (AMD EPYC), summing to 84 s.", "r²SCAN single point with band energies (8 atoms, 768 k-points, bands at 244 k-points, spin-polarised): 43 s on 16 vCPUs (AMD EPYC).", "Together these used 2.9 vCPU-hours."]}}